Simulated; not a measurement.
{"formula": "SrAuIn4", "space_group": "Pmma", "property": "Bader charges", "method": {"name": "r²SCAN, with Bader's analysis of the density", "program": "our DFT code", "known_error": "In our tests on over 100 crystals, our DFT code's and VASP's mean charges of an element differed by 0.01 e in the median, and by about 0.3 e at most, in perchlorates, where our DFT code's match a calculation with all the electrons."}, "notes": ["Sites are numbered by element in the order of the structure's list, and are given only where an element's atoms differ by 0.05 e or more.", "A Bader charge is not an oxidation state: in a salt it's usually smaller, and in an alloy it also counts how the atoms share the space.", "Our own script averages the atoms' charges, and gives any maximum of the density on a bond between two like atoms of a non-metal or metalloid to those atoms.", "Electrons between the atoms, as in an electride, count as an atom's unless the density has a maximum there.", "The values leave out spin–orbit coupling."], "values": {"mean_charges_e": {"Sr": 1.36, "Au": -1.1, "In": -0.07}, "charges_of_unlike_sites_e": {"In1": 0.09, "In2": -0.18, "In3": -0.09}, "mean_basin_volumes_Å3": {"Sr": 20.8, "Au": 27.7, "In": 27.3}}, "structure": {"cell": {"a": 8.138, "b": 4.633, "c": 8.369}, "sites": [["Sr", "2e", 0.25, 0, 0.3784], ["Au", "2e", 0.25, 0, 0.7542], ["In", "2a", 0, 0, 0], ["In", "2f", 0.25, 0.5, 0.0687], ["In", "4j", 0.0584, 0.5, 0.6862]], "relaxed_in": "r²SCAN", "starting_structure": "a calculated one from the Alexandria database"}, "ground_state": {"method": "r²SCAN", "program": "our DFT code", "energy_above_hull_meV_per_atom": 91, "magnetic_order": "none"}, "notes_on_the_results": {"notes": ["The remaining notes are on the crystal's structure and ground state.", "Another structure of this formula, one from Alexandria in space group Cmcm, lies 79 meV per atom below the crystal."]}, "run_times": {"this_property": ["Our DFT code, r²SCAN single point with Bader charges (12 atoms, 270 k-points): 95 s on 4 vCPUs (Intel Xeon)."]}}